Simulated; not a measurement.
{"formula": "KSrCrF6", "space_group": "P-31c", "property": "orbital make-up of the electronic states", "method": {"name": "r²SCAN+U (U = 1 eV on Cr), with Löwdin's projections of the states", "program": "our DFT code", "known_error": "In our tests on eleven compounds of Cr to Ni, VASP's U, which acts on other orbitals than our DFT code's, gave the d states 1 to 9 points more of the valence edge, in one made the lowest empty state another band's, and moved the d states' centre up by up to 0.4 eV and the anion's p down by up to 0.6 in the five where those were compared, while another choice of orbitals often changes a share by 10 to 60% of itself."}, "notes": ["Our DFT code projects the states on free atoms' orbitals, made orthogonal by Löwdin's method, and our own script averages over energy, so counts and shares are approximate.", "A shell's centre is the mean energy of the middle 80% of its filled states, over all its element's atoms, and its marks are the means around their 10% and 90% points. Its count includes its share of the bonds, so a formally empty shell has one too.", "What a shell has below the lowest energy that is counted, as in the 2s bands of N, O and F, is left out, so its count can be short.", "Energies are from the valence-band top, and states are counted down to −12 eV, or −17 for K 3p. A shell may have gaps between its marks, so its centre is a mean and needn't be a level. Weight in a distant band can pull a mark far out, and the centre too.", "The U lowers the filled states of the shell that it acts on and raises the empty ones, so these figures depend on its size.", "The shares of the highest filled and the lowest empty state are means over any states that are degenerate with them. Those within 0.3 eV can differ, since a flatter band nearby can outweigh that state.", "The rest of the states lies in shells that aren't named, such as most elements' outer s, or in no orbital, as between the atoms. Most metals' empty p shells aren't projected on, so their neighbours' counts and shares take in part of that weight.", "The empty d shell of Sr is projected on for the shares, and not for the counts.", "The d shell of Sr is wide enough to take in part of the neighbours' states, so its weight in the filled states can be too high.", "The remaining notes are on the crystal's structure and ground state.", "In our tests on five chlorides and bromides, the gap in r²SCAN with a U was up to 1.5 eV too narrow. We have tested no fluoride, whose gap may be several eV too narrow.", "r²SCAN+U can choose the wrong magnetic order, or give one to a crystal that really has none."], "caution": "The crystal's structure or ground state is in some doubt; see the notes after the results.", "structure": {"cell": {"a": 5.965, "c": 9.884}, "sites": [["K", "2b", 0, 0, 0], ["Sr", "2c", "1/3", "2/3", 0.25], ["Cr", "2d", "2/3", "1/3", 0.25], ["F", "12i", 0.0621, 0.402, 0.6423]], "relaxed_in": "r²SCAN+U (U = 1 eV on Cr)", "starting_structure": "a calculated one from the Alexandria database"}, "values": {"filled_shells": {"K 3p": {"electrons_per_atom": 6.0, "centre_eV": -11.18, "lower_mark_eV": -11.2, "upper_mark_eV": -11.1}, "Cr 3d": {"electrons_per_atom": 3.9, "centre_eV": -1.95, "lower_mark_eV": -4.6, "upper_mark_eV": 0.0}, "F 2p": {"electrons_per_atom": 5.7, "centre_eV": -3.38, "lower_mark_eV": -4.5, "upper_mark_eV": -2.4}}, "shares_within_0.3_eV_of_the_valence_band_top_percent": {"Cr 3d": 70, "F 2p": 26, "Sr 4d": 1, "the rest": 3}, "shares_within_0.3_eV_of_the_conduction_band_bottom_percent": {"Cr 3d": 73, "F 2p": 19, "Sr 4d": 1, "the rest": 7}, "shares_of_the_highest_filled_state_percent": {"Cr 3d": 69, "F 2p": 28, "the rest": 3}, "shares_of_the_lowest_empty_state_percent": {"Cr 3d": 73, "F 2p": 17, "Sr 4d": 2, "the rest": 8}, "other_spins_edge_below_the_valence_band_top_eV": 2.3, "other_spins_edge_above_the_conduction_band_bottom_eV": 0.85, "top_and_bottom_have_opposite_spins": false}, "ground_state": {"method": "r²SCAN+U", "program": "our DFT code", "energy_above_hull_meV_per_atom": 58, "magnetic_order": "ferromagnetic", "kind_of_order_is_decided_in_this_method": false}, "notes_on_the_results": {"notes": ["The highest energy at which K 3p holds most of the states is −11.14 eV, and the next band begins 6.15 eV above that.", "The remaining notes are on the crystal's structure and ground state.", "The magnetic order is undecided, since the lowest states are too close to rank with confidence.", "The gap depends on the order: in r²SCAN+U and on the same k-points, another state, with opposed spins and no net moment, has a gap that is 0.07 eV wider."]}, "run_times": {"this_property": ["Our DFT code, r²SCAN+U single point with density of states, 2 runs (18 atoms, 75 k-points, 726-point k-mesh for the density of states, spin-polarised): 51 to 66 s each on 16 vCPUs (Intel Xeon).", "Of these, the runs added for the analysis of the shells (methods run: r²SCAN+U) used 18 vCPU-minutes.", "Of these, the runs added for the analysis of the band edges (methods run: r²SCAN+U) used 14 vCPU-minutes.", "A calculation may also rest on runs that weren't added for it."]}}